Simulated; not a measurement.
{"material": "amorphous B₀.₇Ge₀.₃O₁.₆₅ on GaN", "family": "amorphous insulators on GaN and silicon carbide", "design": {"channel": "GaN", "host": "B", "guest": "Ge", "share": 0.3, "nitrogen": 0}, "what": "one periodic stack of amorphous B₀.₇Ge₀.₃O₁.₆₅ and GaN(0001), with two interfaces", "formula": "Ga120B34Ge15H18N120O90", "method": "Quenched from the melt with the learned potential PET-MAD, and partly relaxed in r²SCAN with the channel's inner planes held. The barriers use this stack's line-up, HSE06 edges for the channel, and dielectric-dependent PBE0 edges for the vibrating glass. The channel is two mirrored halves, whose backs are capped with hydrogen and face each other across a gap.", "check_against_measurements": {"summary": "Barriers for holes were compared with 18 photoemission values from three groups, mostly of simple oxides on GaN. A change of insulator within one group's values was 0.63 eV off, against 1.03 eV for predicting no change, but among the metal oxides alone it was hardly better than predicting no change. Barriers for electrons failed the same check (1.6 eV off, no better than no change), and oxynitrides, the interface's own dipole and the other properties are unchecked.", "properties": {"barrier for holes": {"bar": "missed, with an error in a change of 0.63 eV, where 0.5 was allowed and predicting no change gives 1.03", "least_change_taken_as_resolved": "0.65 eV"}}, "failed": {"barrier for electrons": "an error in a change of 1.63 eV, against a bar of 0.50 and 1.60 for predicting no change"}}, "known_limit": "Against 12 measured cases on GaN and SiC, ten of this method's conduction edges were within about 0.8 eV, as often high as low. MgO's was about 3 eV too low, and that of an oxide of Al and Ti 1.5 eV too high. So a change in the barrier for electrons between insulators was no better than predicting none.", "caveats": ["By our own rule, a cell is partly crystallised if its cations' strongest Bragg peak is over half a perfect crystal's. Glassy ones have 0.15 to 0.4 of it, and some lie between.", "The hybrid's gaps of these glasses can miss those of real films by about 2 eV either way. Silica's is 9.9 eV against a measured 8.9 (Afanas'ev and Stesmans, 2000), and MgO's barriers on GaN are 2.3 eV for holes and 0.1 for electrons, against a measured 1.2 and 2.8 (Supardan and colleagues, 2019)."], "quench_ps": 14.1, "partly_crystallised": false, "strongest_bragg_peak_of_the_cations": 0.16, "barriers_ev": {"electrons": 3.021, "holes": 2.709}, "r2scan_gap_at_one_k_point_ev": 2.225, "largest_force_left_ev_angstrom": 0.155, "structure_from_learned_potential": {"lattice_angstrom": [[9.567, 5.524, 0.0], [-9.567, 5.524, 0.0], [0.0, 0.0, 49.404]], "sites_fractional": [["Ga", 0.9976, 0.4994, 0.566], ["Ga", 0.1731, 0.8324, 0.57], ["Ga", 0.9932, 0.9993, 0.5672], ["Ga", 0.165, 0.3397, 0.5663], ["Ga", 0.3397, 0.6664, 0.57], ["Ga", 0.3241, 0.1607, 0.5692], ["Ga", 0.5012, 0.5019, 0.5621], ["Ga", 0.6782, 0.8445, 0.5663], ["Ga", 0.5003, 0.0013, 0.5699], ["Ga", 0.6636, 0.3307, 0.5682], ["Ga", 0.8453, 0.6728, 0.5687], ["Ga", 0.8297, 0.1691, 0.567], ["N", 0.172, 0.6647, 0.5552], ["N", 0.3334, 0.0004, 0.5556], ["N", 0.1609, 0.1698, 0.5553], ["N", 0.3377, 0.5032, 0.5536], ["N", 0.5064, 0.8373, 0.5551], ["N", 0.4931, 0.3305, 0.5556], ["N", 0.673, 0.6708, 0.5574], ["N", 0.8341, 0.008, 0.5523], ["N", 0.6621, 0.1662, 0.5544], ["N", 0.8267, 0.5009, 0.5544], ["N", 0.0083, 0.8382, 0.5551], ["N", 0.9956, 0.3331, 0.5538], ["Ga", 0.1681, 0.6671, 0.5159], ["Ga", 0.3333, 0.9994, 0.5161], ["Ga", 0.1658, 0.1669, 0.5156], ["Ga", 0.3327, 0.5012, 0.5144], ["Ga", 0.5005, 0.8346, 0.5158], ["Ga", 0.4988, 0.3308, 0.5152], ["Ga", 0.6693, 0.6687, 0.5151], ["Ga", 0.8338, 0.0016, 0.5141], ["Ga", 0.6654, 0.1655, 0.5155], ["Ga", 0.832, 0.4998, 0.5152], ["Ga", 0.0025, 0.8345, 0.5157], ["Ga", 0.9987, 0.3327, 0.5148], ["N", 0.0, 0.5, 0.5024], ["N", 0.1667, 0.8333, 0.5024], ["N", 0.0, 0.0, 0.5024], ["N", 0.1667, 0.3333, 0.5024], ["N", 0.3333, 0.6667, 0.5024], ["N", 0.3333, 0.1667, 0.5024], ["N", 0.5, 0.5, 0.5024], ["N", 0.6667, 0.8333, 0.5024], ["N", 0.5, 0.0, 0.5024], ["N", 0.6667, 0.3333, 0.5024], ["N", 0.8333, 0.6667, 0.5024], ["N", 0.8333, 0.1667, 0.5024], ["Ga", 0.0, 0.5, 0.4628], ["Ga", 0.1667, 0.8333, 0.4628], ["Ga", 0.0, 0.0, 0.4628], ["Ga", 0.1667, 0.3333, 0.4628], ["Ga", 0.3333, 0.6667, 0.4628], ["Ga", 0.3333, 0.1667, 0.4628], ["Ga", 0.5, 0.5, 0.4628], ["Ga", 0.6667, 0.8333, 0.4628], ["Ga", 0.5, 0.0, 0.4628], ["Ga", 0.6667, 0.3333, 0.4628], ["Ga", 0.8333, 0.6667, 0.4628], ["Ga", 0.8333, 0.1667, 0.4628], ["N", 0.1667, 0.6667, 0.4498], ["N", 0.3333, 1.0, 0.4498], ["N", 0.1667, 0.1667, 0.4498], ["N", 0.3333, 0.5, 0.4498], ["N", 0.5, 0.8333, 0.4498], ["N", 0.5, 0.3333, 0.4498], ["N", 0.6667, 0.6667, 0.4498], ["N", 0.8333, 1.0, 0.4498], ["N", 0.6667, 0.1667, 0.4498], ["N", 0.8333, 0.5, 0.4498], ["N", 0.0, 0.8333, 0.4498], ["N", 1.0, 0.3333, 0.4498], ["Ga", 0.1667, 0.6667, 0.4102], ["Ga", 0.3333, 1.0, 0.4102], ["Ga", 0.1667, 0.1667, 0.4102], ["Ga", 0.3333, 0.5, 0.4102], ["Ga", 0.5, 0.8333, 0.4102], ["Ga", 0.5, 0.3333, 0.4102], ["Ga", 0.6667, 0.6667, 0.4102], ["Ga", 0.8333, 1.0, 0.4102], ["Ga", 0.6667, 0.1667, 0.4102], ["Ga", 0.8333, 0.5, 0.4102], ["Ga", 0.0, 0.8333, 0.4102], ["Ga", 1.0, 0.3333, 0.4102], ["N", 0.0, 0.5, 0.3973], ["N", 0.1667, 0.8333, 0.3973], ["N", 0.0, 0.0, 0.3973], ["N", 0.1667, 0.3333, 0.3973], ["N", 0.3333, 0.6667, 0.3973], ["N", 0.3333, 0.1667, 0.3973], ["N", 0.5, 0.5, 0.3973], ["N", 0.6667, 0.8333, 0.3973], ["N", 0.5, 0.0, 0.3973], ["N", 0.6667, 0.3333, 0.3973], ["N", 0.8333, 0.6667, 0.3973], ["N", 0.8333, 0.1667, 0.3973], ["Ga", 0.0, 0.5, 0.3576], ["Ga", 0.1667, 0.8333, 0.3576], ["Ga", 0.0, 0.0, 0.3576], ["Ga", 0.1667, 0.3333, 0.3576], ["Ga", 0.3333, 0.6667, 0.3576], ["Ga", 0.3333, 0.1667, 0.3576], ["Ga", 0.5, 0.5, 0.3576], ["Ga", 0.6667, 0.8333, 0.3576], ["Ga", 0.5, 0.0, 0.3576], ["Ga", 0.6667, 0.3333, 0.3576], ["Ga", 0.8333, 0.6667, 0.3576], ["Ga", 0.8333, 0.1667, 0.3576], ["N", 0.1667, 0.6667, 0.3447], ["N", 0.3333, 1.0, 0.3447], ["N", 0.1667, 0.1667, 0.3447], ["N", 0.3333, 0.5, 0.3447], ["N", 0.5, 0.8333, 0.3447], ["N", 0.5, 0.3333, 0.3447], ["N", 0.6667, 0.6667, 0.3447], ["N", 0.8333, 1.0, 0.3447], ["N", 0.6667, 0.1667, 0.3447], ["N", 0.8333, 0.5, 0.3447], ["N", 0.0, 0.8333, 0.3447], ["N", 1.0, 0.3333, 0.3447], ["H", 0.3333, 1.0, 0.324], ["H", 0.1667, 0.1667, 0.324], ["H", 0.3333, 0.5, 0.324], ["H", 0.5, 0.8333, 0.324], ["H", 0.6667, 0.6667, 0.324], ["H", 0.6667, 0.1667, 0.324], ["H", 0.8333, 0.5, 0.324], ["H", 0.0, 0.8333, 0.324], ["H", 1.0, 0.3333, 0.324], ["Ga", 0.9887, 0.4915, 0.0007], ["Ga", 0.1631, 0.8219, 0.9977], ["Ga", 0.0005, 0.9901, 0.9982], ["Ga", 0.1655, 0.3296, 0.9993], ["Ga", 0.3283, 0.6622, 0.002], ["Ga", 0.3092, 0.1461, 0.0015], ["Ga", 0.5004, 0.4939, 0.0011], ["Ga", 0.6622, 0.8302, 0.0017], ["Ga", 0.4987, 0.9938, 0.9996], ["Ga", 0.662, 0.3297, 0.0018], ["Ga", 0.8324, 0.6631, 0.9979], ["Ga", 0.8345, 0.1645, 0.9986], ["N", 0.1572, 0.6556, 0.0138], ["N", 0.3298, 0.9908, 0.0119], ["N", 0.1568, 0.1628, 0.0146], ["N", 0.3339, 0.4958, 0.0125], ["N", 0.4972, 0.8296, 0.0143], ["N", 0.4867, 0.3168, 0.0124], ["N", 0.667, 0.6651, 0.0125], ["N", 0.8342, 0.9974, 0.012], ["N", 0.6659, 0.1634, 0.012], ["N", 0.8248, 0.4967, 0.0139], ["N", 0.9991, 0.8257, 0.0122], ["N", 0.9991, 0.329, 0.0126], ["Ga", 0.1649, 0.6656, 0.0526], ["Ga", 0.3327, 0.998, 0.0521], ["Ga", 0.165, 0.1664, 0.0531], ["Ga", 0.333, 0.499, 0.0523], ["Ga", 0.4999, 0.8331, 0.0531], ["Ga", 0.498, 0.3307, 0.0525], ["Ga", 0.668, 0.6669, 0.0523], ["Ga", 0.8349, 0.0006, 0.0519], ["Ga", 0.6671, 0.166, 0.0521], ["Ga", 0.833, 0.5008, 0.0528], ["Ga", 0.0001, 0.8324, 0.0516], ["Ga", 0.0002, 0.3327, 0.0521], ["N", 0.0, 0.5, 0.0655], ["N", 0.1667, 0.8333, 0.0655], ["N", 0.0, 0.0, 0.0655], ["N", 0.1667, 0.3333, 0.0655], ["N", 0.3333, 0.6667, 0.0655], ["N", 0.3333, 0.1667, 0.0655], ["N", 0.5, 0.5, 0.0655], ["N", 0.6667, 0.8333, 0.0655], ["N", 0.5, 0.0, 0.0655], ["N", 0.6667, 0.3333, 0.0655], ["N", 0.8333, 0.6667, 0.0655], ["N", 0.8333, 0.1667, 0.0655], ["Ga", 0.0, 0.5, 0.1051], ["Ga", 0.1667, 0.8333, 0.1051], ["Ga", 0.0, 0.0, 0.1051], ["Ga", 0.1667, 0.3333, 0.1051], ["Ga", 0.3333, 0.6667, 0.1051], ["Ga", 0.3333, 0.1667, 0.1051], ["Ga", 0.5, 0.5, 0.1051], ["Ga", 0.6667, 0.8333, 0.1051], ["Ga", 0.5, 0.0, 0.1051], ["Ga", 0.6667, 0.3333, 0.1051], ["Ga", 0.8333, 0.6667, 0.1051], ["Ga", 0.8333, 0.1667, 0.1051], ["N", 0.1667, 0.6667, 0.1181], ["N", 0.3333, 1.0, 0.1181], ["N", 0.1667, 0.1667, 0.1181], ["N", 0.3333, 0.5, 0.1181], ["N", 0.5, 0.8333, 0.1181], ["N", 0.5, 0.3333, 0.1181], ["N", 0.6667, 0.6667, 0.1181], ["N", 0.8333, 1.0, 0.1181], ["N", 0.6667, 0.1667, 0.1181], ["N", 0.8333, 0.5, 0.1181], ["N", 0.0, 0.8333, 0.1181], ["N", 1.0, 0.3333, 0.1181], ["Ga", 0.1667, 0.6667, 0.1577], ["Ga", 0.3333, 1.0, 0.1577], ["Ga", 0.1667, 0.1667, 0.1577], ["Ga", 0.3333, 0.5, 0.1577], ["Ga", 0.5, 0.8333, 0.1577], ["Ga", 0.5, 0.3333, 0.1577], ["Ga", 0.6667, 0.6667, 0.1577], ["Ga", 0.8333, 1.0, 0.1577], ["Ga", 0.6667, 0.1667, 0.1577], ["Ga", 0.8333, 0.5, 0.1577], ["Ga", 0.0, 0.8333, 0.1577], ["Ga", 1.0, 0.3333, 0.1577], ["N", 0.0, 0.5, 0.1707], ["N", 0.1667, 0.8333, 0.1707], ["N", 0.0, 0.0, 0.1707], ["N", 0.1667, 0.3333, 0.1707], ["N", 0.3333, 0.6667, 0.1707], ["N", 0.3333, 0.1667, 0.1707], ["N", 0.5, 0.5, 0.1707], ["N", 0.6667, 0.8333, 0.1707], ["N", 0.5, 0.0, 0.1707], ["N", 0.6667, 0.3333, 0.1707], ["N", 0.8333, 0.6667, 0.1707], ["N", 0.8333, 0.1667, 0.1707], ["Ga", 0.0, 0.5, 0.2103], ["Ga", 0.1667, 0.8333, 0.2103], ["Ga", 0.0, 0.0, 0.2103], ["Ga", 0.1667, 0.3333, 0.2103], ["Ga", 0.3333, 0.6667, 0.2103], ["Ga", 0.3333, 0.1667, 0.2103], ["Ga", 0.5, 0.5, 0.2103], ["Ga", 0.6667, 0.8333, 0.2103], ["Ga", 0.5, 0.0, 0.2103], ["Ga", 0.6667, 0.3333, 0.2103], ["Ga", 0.8333, 0.6667, 0.2103], ["Ga", 0.8333, 0.1667, 0.2103], ["N", 0.1667, 0.6667, 0.2232], ["N", 0.3333, 1.0, 0.2232], ["N", 0.1667, 0.1667, 0.2232], ["N", 0.3333, 0.5, 0.2232], ["N", 0.5, 0.8333, 0.2232], ["N", 0.5, 0.3333, 0.2232], ["N", 0.6667, 0.6667, 0.2232], ["N", 0.8333, 1.0, 0.2232], ["N", 0.6667, 0.1667, 0.2232], ["N", 0.8333, 0.5, 0.2232], ["N", 0.0, 0.8333, 0.2232], ["N", 1.0, 0.3333, 0.2232], ["H", 0.3333, 1.0, 0.2439], ["H", 0.1667, 0.1667, 0.2439], ["H", 0.3333, 0.5, 0.2439], ["H", 0.5, 0.8333, 0.2439], ["H", 0.6667, 0.6667, 0.2439], ["H", 0.6667, 0.1667, 0.2439], ["H", 0.8333, 0.5, 0.2439], ["H", 0.0, 0.8333, 0.2439], ["H", 1.0, 0.3333, 0.2439], ["O", 0.1748, 0.7769, 0.9623], ["O", 0.9744, 0.0406, 0.7243], ["B", 0.2941, 0.0171, 0.721], ["B", 0.3392, 0.3392, 0.7242], ["O", 0.6192, 0.3909, 0.7791], ["B", 0.6574, 0.004, 0.6585], ["B", 0.024, 0.5929, 0.7831], ["O", 0.4145, 0.406, 0.7468], ["O", 0.5374, 0.3764, 0.926], ["Ge", 0.4457, 0.8279, 0.6246], ["Ge", 0.8991, 0.8463, 0.6248], ["B", 0.7628, 0.0992, 0.7743], ["O", 0.8085, 0.9921, 0.9291], ["B", 0.99, 0.6104, 0.679], ["O", 0.9393, 0.7694, 0.8624], ["Ge", 0.2202, 0.0828, 0.6366], ["B", 0.6628, 0.6481, 0.8968], ["O", 0.1703, 0.0157, 0.724], ["O", 0.6358, 0.8554, 0.9625], ["O", 0.6994, 0.4633, 0.7272], ["O", 0.556, 0.8857, 0.8413], ["O", 0.3144, 0.9231, 0.7351], ["O", 0.5916, 0.9931, 0.8849], ["O", 0.1725, 0.7811, 0.6059], ["O", 0.7074, 0.5106, 0.6323], ["O", 0.0566, 0.9217, 0.9283], ["B", 0.8461, 0.1277, 0.9363], ["Ge", 0.2238, 0.6051, 0.6652], ["O", 0.1088, 0.6958, 0.7657], ["O", 0.3307, 0.4111, 0.818], ["B", 0.0088, 0.7334, 0.8796], ["B", 0.5886, 0.4111, 0.9514], ["O", 0.8224, 0.408, 0.8275], ["O", 0.7577, 0.7727, 0.6464], ["O", 0.0445, 0.9598, 0.6434], ["O", 0.4245, 0.6927, 0.6034], ["O", 0.1214, 0.7183, 0.8732], ["B", 0.2717, 0.1074, 0.7872], ["B", 0.1249, 0.4481, 0.7949], ["O", 0.8551, 0.8704, 0.9639], ["O", 0.9619, 0.677, 0.9065], ["O", 0.3497, 0.7704, 0.6554], ["O", 0.6107, 0.9005, 0.6399], ["O", 0.1851, 0.4361, 0.5978], ["O", 0.1096, 0.6151, 0.6878], ["O", 0.3992, 0.1811, 0.7742], ["B", 0.4617, 0.444, 0.9185], ["O", 0.6954, 0.1358, 0.8477], ["O", 0.8147, 0.3766, 0.9239], ["O", 0.3889, 0.8443, 0.7813], ["O", 0.8686, 0.644, 0.9616], ["O", 0.7947, 0.1448, 0.6029], ["B", 0.5393, 0.8949, 0.9494], ["O", 0.776, 0.5927, 0.833], ["O", 0.5728, 0.0362, 0.6739], ["O", 0.3307, 0.403, 0.9268], ["O", 0.1678, 0.3034, 0.963], ["B", 0.2277, 0.3062, 0.8023], ["Ge", 0.0929, 0.6174, 0.9031], ["O", 0.5262, 0.5565, 0.9021], ["O", 0.2157, 0.1773, 0.7998], ["O", 0.2327, 0.099, 0.6018], ["O", 0.9319, 0.6111, 0.7988], ["O", 0.6214, 0.0162, 0.7703], ["O", 0.3979, 0.1097, 0.7044], ["O", 0.685, 0.5879, 0.6898], ["Ge", 0.9046, 0.765, 0.9364], ["O", 0.2001, 0.9648, 0.786], ["O", 0.4433, 0.7482, 0.8802], ["O", 0.1567, 0.0267, 0.9718], ["O", 0.9778, 0.6544, 0.6535], ["Ge", 0.0238, 0.6402, 0.6199], ["B", 0.4719, 0.7553, 0.853], ["B", 0.8617, 0.0041, 0.7404], ["Ge", 0.7196, 0.2333, 0.8187], ["O", 0.502, 0.976, 0.9626], ["O", 0.3279, 0.6774, 0.9657], ["B", 0.1164, 0.4198, 0.621], ["O", 0.8108, 0.1934, 0.7949], ["Ge", 0.6607, 0.5984, 0.6554], ["O", 0.596, 0.2717, 0.6023], ["O", 0.5456, 0.7723, 0.7672], ["O", 0.8656, 0.9227, 0.597], ["O", 0.5535, 0.4891, 0.9665], ["B", 0.8438, 0.5351, 0.8192], ["O", 0.1283, 0.3277, 0.7903], ["O", 0.2064, 0.1614, 0.9315], ["O", 0.6795, 0.3628, 0.9624], ["O", 0.2239, 0.6691, 0.9255], ["O", 0.0417, 0.2944, 0.6335], ["O", 0.9033, 0.2222, 0.9157], ["O", 0.5427, 0.2724, 0.6603], ["B", 0.2401, 0.71, 0.9526], ["O", 0.482, 0.5297, 0.6498], ["O", 0.5087, 0.8495, 0.9237], ["B", 0.7567, 0.5387, 0.7042], ["Ge", 0.2528, 0.8615, 0.7678], ["O", 0.4064, 0.3735, 0.6999], ["B", 0.3275, 0.5332, 0.8231], ["O", 0.808, 0.3282, 0.6459], ["B", 0.7678, 0.9044, 0.9506], ["O", 0.0132, 0.4415, 0.8954], ["O", 0.9077, 0.7105, 0.6058], ["B", 0.6556, 0.7679, 0.7553], ["O", 0.8621, 0.1002, 0.7579], ["B", 0.139, 0.0356, 0.9441], ["B", 0.5132, 0.8642, 0.8966], ["O", 0.9308, 0.4373, 0.9657], ["B", 0.2346, 0.2899, 0.9414], ["O", 0.2545, 0.2416, 0.6512], ["B", 0.8017, 0.6759, 0.8547], ["O", 0.8852, 0.5613, 0.6973], ["O", 0.7527, 0.722, 0.9174], ["O", 0.2487, 0.4739, 0.6779], ["O", 0.4577, 0.9662, 0.6057], ["O", 0.0271, 0.4704, 0.7833], ["B", 0.9098, 0.3459, 0.9121], ["O", 0.2215, 0.5483, 0.8122], ["O", 0.5537, 0.1963, 0.8081], ["Ge", 0.348, 0.3965, 0.6688], ["O", 0.7519, 0.8704, 0.739], ["Ge", 0.5951, 0.4791, 0.7519], ["Ge", 0.8604, 0.2104, 0.6345], ["Ge", 0.6649, 0.3368, 0.6337], ["B", 0.6132, 0.005, 0.8573], ["B", 0.5193, 0.8791, 0.7725], ["O", 0.3115, 0.0097, 0.6519], ["O", 0.6947, 0.666, 0.8697], ["O", 0.8243, 0.1553, 0.9617], ["B", 0.5249, 0.258, 0.7871], ["O", 0.9416, 0.4855, 0.6013], ["O", 0.8009, 0.0867, 0.6604], ["O", 0.427, 0.6361, 0.8385], ["O", 0.1332, 0.5419, 0.6339], ["Ge", 0.4584, 0.1008, 0.6726], ["B", 0.1159, 0.1033, 0.7249], ["O", 0.6694, 0.6537, 0.7599], ["O", 0.1993, 0.245, 0.7267], ["B", 0.8157, 0.3974, 0.9511]]}, "structure_after_r2scan": {"lattice_angstrom": [[9.567, 5.524, 0.0], [-9.567, 5.524, 0.0], [0.0, 0.0, 49.404]], "sites_fractional": [["Ga", 0.9977, 0.4981, 0.5665], ["Ga", 0.1705, 0.8292, 0.5688], ["Ga", 0.9836, 0.9926, 0.5662], ["Ga", 0.1629, 0.3355, 0.5674], ["Ga", 0.3382, 0.6649, 0.5693], ["Ga", 0.3253, 0.1614, 0.5699], ["Ga", 0.4989, 0.4972, 0.5624], ["Ga", 0.6794, 0.8415, 0.5678], ["Ga", 0.4983, 0.9979, 0.5704], ["Ga", 0.6643, 0.3336, 0.5682], ["Ga", 0.8412, 0.6682, 0.5687], ["Ga", 0.8291, 0.1684, 0.567], ["N", 0.1707, 0.6629, 0.5548], ["N", 0.332, 0.9994, 0.556], ["N", 0.1575, 0.1634, 0.5565], ["N", 0.3347, 0.4993, 0.554], ["N", 0.5073, 0.8358, 0.5557], ["N", 0.4925, 0.3276, 0.5548], ["N", 0.67, 0.6664, 0.5568], ["N", 0.8305, 0.0069, 0.5518], ["N", 0.6603, 0.1663, 0.5554], ["N", 0.8293, 0.5004, 0.5542], ["N", 0.0043, 0.8348, 0.555], ["N", 0.9958, 0.3322, 0.554], ["Ga", 0.1676, 0.6663, 0.5156], ["Ga", 0.3335, 0.9998, 0.5163], ["Ga", 0.1656, 0.1664, 0.5161], ["Ga", 0.3323, 0.5007, 0.5147], ["Ga", 0.5013, 0.8347, 0.5162], ["Ga", 0.499, 0.3308, 0.5151], ["Ga", 0.6687, 0.6682, 0.5153], ["Ga", 0.833, 0.0014, 0.5138], ["Ga", 0.6651, 0.1658, 0.516], ["Ga", 0.8324, 0.4999, 0.5152], ["Ga", 0.0016, 0.8336, 0.5155], ["Ga", 0.9988, 0.3328, 0.5151], ["N", 0.0, 0.5, 0.5024], ["N", 0.1667, 0.8333, 0.5024], ["N", 0.0, 0.0, 0.5024], ["N", 0.1667, 0.3333, 0.5024], ["N", 0.3333, 0.6667, 0.5024], ["N", 0.3333, 0.1667, 0.5024], ["N", 0.5, 0.5, 0.5024], ["N", 0.6667, 0.8333, 0.5024], ["N", 0.5, 0.0, 0.5024], ["N", 0.6667, 0.3333, 0.5024], ["N", 0.8333, 0.6667, 0.5024], ["N", 0.8333, 0.1667, 0.5024], ["Ga", 0.0, 0.5, 0.4628], ["Ga", 0.1667, 0.8333, 0.4628], ["Ga", 0.0, 0.0, 0.4628], ["Ga", 0.1667, 0.3333, 0.4628], ["Ga", 0.3333, 0.6667, 0.4628], ["Ga", 0.3333, 0.1667, 0.4628], ["Ga", 0.5, 0.5, 0.4628], ["Ga", 0.6667, 0.8333, 0.4628], ["Ga", 0.5, 0.0, 0.4628], ["Ga", 0.6667, 0.3333, 0.4628], ["Ga", 0.8333, 0.6667, 0.4628], ["Ga", 0.8333, 0.1667, 0.4628], ["N", 0.1667, 0.6667, 0.4498], ["N", 0.3333, 1.0, 0.4498], ["N", 0.1667, 0.1667, 0.4498], ["N", 0.3333, 0.5, 0.4498], ["N", 0.5, 0.8333, 0.4498], ["N", 0.5, 0.3333, 0.4498], ["N", 0.6667, 0.6667, 0.4498], ["N", 0.8333, 1.0, 0.4498], ["N", 0.6667, 0.1667, 0.4498], ["N", 0.8333, 0.5, 0.4498], ["N", 0.0, 0.8333, 0.4498], ["N", 1.0, 0.3333, 0.4498], ["Ga", 0.1667, 0.6667, 0.4102], ["Ga", 0.3333, 1.0, 0.4102], ["Ga", 0.1667, 0.1667, 0.4102], ["Ga", 0.3333, 0.5, 0.4102], ["Ga", 0.5, 0.8333, 0.4102], ["Ga", 0.5, 0.3333, 0.4102], ["Ga", 0.6667, 0.6667, 0.4102], ["Ga", 0.8333, 1.0, 0.4102], ["Ga", 0.6667, 0.1667, 0.4102], ["Ga", 0.8333, 0.5, 0.4102], ["Ga", 0.0, 0.8333, 0.4102], ["Ga", 1.0, 0.3333, 0.4102], ["N", 0.0, 0.5, 0.3973], ["N", 0.1667, 0.8333, 0.3973], ["N", 0.0, 0.0, 0.3973], ["N", 0.1667, 0.3333, 0.3973], ["N", 0.3333, 0.6667, 0.3973], ["N", 0.3333, 0.1667, 0.3973], ["N", 0.5, 0.5, 0.3973], ["N", 0.6667, 0.8333, 0.3973], ["N", 0.5, 0.0, 0.3973], ["N", 0.6667, 0.3333, 0.3973], ["N", 0.8333, 0.6667, 0.3973], ["N", 0.8333, 0.1667, 0.3973], ["Ga", 0.0, 0.5, 0.3576], ["Ga", 0.1667, 0.8333, 0.3576], ["Ga", 0.0, 0.0, 0.3576], ["Ga", 0.1667, 0.3333, 0.3576], ["Ga", 0.3333, 0.6667, 0.3576], ["Ga", 0.3333, 0.1667, 0.3576], ["Ga", 0.5, 0.5, 0.3576], ["Ga", 0.6667, 0.8333, 0.3576], ["Ga", 0.5, 0.0, 0.3576], ["Ga", 0.6667, 0.3333, 0.3576], ["Ga", 0.8333, 0.6667, 0.3576], ["Ga", 0.8333, 0.1667, 0.3576], ["N", 0.1667, 0.6667, 0.3447], ["N", 0.3333, 1.0, 0.3447], ["N", 0.1667, 0.1667, 0.3447], ["N", 0.3333, 0.5, 0.3447], ["N", 0.5, 0.8333, 0.3447], ["N", 0.5, 0.3333, 0.3447], ["N", 0.6667, 0.6667, 0.3447], ["N", 0.8333, 1.0, 0.3447], ["N", 0.6667, 0.1667, 0.3447], ["N", 0.8333, 0.5, 0.3447], ["N", 0.0, 0.8333, 0.3447], ["N", 1.0, 0.3333, 0.3447], ["H", 0.3333, 1.0, 0.324], ["H", 0.1667, 0.1667, 0.324], ["H", 0.3333, 0.5, 0.324], ["H", 0.5, 0.8333, 0.324], ["H", 0.6667, 0.6667, 0.324], ["H", 0.6667, 0.1667, 0.324], ["H", 0.8333, 0.5, 0.324], ["H", 0.0, 0.8333, 0.324], ["H", 1.0, 0.3333, 0.324], ["Ga", 0.9939, 0.4965, 0.0006], ["Ga", 0.1694, 0.8278, 0.9979], ["Ga", 0.0015, 0.9939, 0.999], ["Ga", 0.17, 0.3329, 0.999], ["Ga", 0.3319, 0.6655, 0.0016], ["Ga", 0.3143, 0.1498, 0.0009], ["Ga", 0.504, 0.4978, 0.0014], ["Ga", 0.6666, 0.8353, 0.0023], ["Ga", 0.503, 0.9983, 0.0005], ["Ga", 0.6658, 0.3346, 0.0015], ["Ga", 0.8378, 0.6682, 0.9986], ["Ga", 0.8378, 0.1695, 0.9993], ["N", 0.1618, 0.6598, 0.0137], ["N", 0.3346, 0.9944, 0.0127], ["N", 0.1593, 0.1651, 0.0143], ["N", 0.3373, 0.4993, 0.0125], ["N", 0.5006, 0.8322, 0.0144], ["N", 0.4905, 0.3204, 0.0123], ["N", 0.6714, 0.6699, 0.0126], ["N", 0.836, 0.0022, 0.0128], ["N", 0.6698, 0.1689, 0.0123], ["N", 0.8289, 0.5005, 0.014], ["N", 0.0049, 0.8315, 0.0124], ["N", 0.004, 0.3339, 0.0125], ["Ga", 0.1654, 0.666, 0.0525], ["Ga", 0.3331, 0.9985, 0.0522], ["Ga", 0.165, 0.1666, 0.0529], ["Ga", 0.3332, 0.4995, 0.0523], ["Ga", 0.4999, 0.8332, 0.0532], ["Ga", 0.4982, 0.3307, 0.0524], ["Ga", 0.6685, 0.6676, 0.0524], ["Ga", 0.8348, 0.0013, 0.0523], ["Ga", 0.6674, 0.1669, 0.0522], ["Ga", 0.8334, 0.501, 0.0528], ["Ga", 0.0011, 0.8332, 0.0518], ["Ga", 0.0011, 0.3336, 0.052], ["N", 0.0, 0.5, 0.0655], ["N", 0.1667, 0.8333, 0.0655], ["N", 0.0, 0.0, 0.0655], ["N", 0.1667, 0.3333, 0.0655], ["N", 0.3333, 0.6667, 0.0655], ["N", 0.3333, 0.1667, 0.0655], ["N", 0.5, 0.5, 0.0655], ["N", 0.6667, 0.8333, 0.0655], ["N", 0.5, 0.0, 0.0655], ["N", 0.6667, 0.3333, 0.0655], ["N", 0.8333, 0.6667, 0.0655], ["N", 0.8333, 0.1667, 0.0655], ["Ga", 0.0, 0.5, 0.1051], ["Ga", 0.1667, 0.8333, 0.1051], ["Ga", 0.0, 0.0, 0.1051], ["Ga", 0.1667, 0.3333, 0.1051], ["Ga", 0.3333, 0.6667, 0.1051], ["Ga", 0.3333, 0.1667, 0.1051], ["Ga", 0.5, 0.5, 0.1051], ["Ga", 0.6667, 0.8333, 0.1051], ["Ga", 0.5, 0.0, 0.1051], ["Ga", 0.6667, 0.3333, 0.1051], ["Ga", 0.8333, 0.6667, 0.1051], ["Ga", 0.8333, 0.1667, 0.1051], ["N", 0.1667, 0.6667, 0.1181], ["N", 0.3333, 1.0, 0.1181], ["N", 0.1667, 0.1667, 0.1181], ["N", 0.3333, 0.5, 0.1181], ["N", 0.5, 0.8333, 0.1181], ["N", 0.5, 0.3333, 0.1181], ["N", 0.6667, 0.6667, 0.1181], ["N", 0.8333, 1.0, 0.1181], ["N", 0.6667, 0.1667, 0.1181], ["N", 0.8333, 0.5, 0.1181], ["N", 0.0, 0.8333, 0.1181], ["N", 1.0, 0.3333, 0.1181], ["Ga", 0.1667, 0.6667, 0.1577], ["Ga", 0.3333, 1.0, 0.1577], ["Ga", 0.1667, 0.1667, 0.1577], ["Ga", 0.3333, 0.5, 0.1577], ["Ga", 0.5, 0.8333, 0.1577], ["Ga", 0.5, 0.3333, 0.1577], ["Ga", 0.6667, 0.6667, 0.1577], ["Ga", 0.8333, 1.0, 0.1577], ["Ga", 0.6667, 0.1667, 0.1577], ["Ga", 0.8333, 0.5, 0.1577], ["Ga", 0.0, 0.8333, 0.1577], ["Ga", 1.0, 0.3333, 0.1577], ["N", 0.0, 0.5, 0.1707], ["N", 0.1667, 0.8333, 0.1707], ["N", 0.0, 0.0, 0.1707], ["N", 0.1667, 0.3333, 0.1707], ["N", 0.3333, 0.6667, 0.1707], ["N", 0.3333, 0.1667, 0.1707], ["N", 0.5, 0.5, 0.1707], ["N", 0.6667, 0.8333, 0.1707], ["N", 0.5, 0.0, 0.1707], ["N", 0.6667, 0.3333, 0.1707], ["N", 0.8333, 0.6667, 0.1707], ["N", 0.8333, 0.1667, 0.1707], ["Ga", 0.0, 0.5, 0.2103], ["Ga", 0.1667, 0.8333, 0.2103], ["Ga", 0.0, 0.0, 0.2103], ["Ga", 0.1667, 0.3333, 0.2103], ["Ga", 0.3333, 0.6667, 0.2103], ["Ga", 0.3333, 0.1667, 0.2103], ["Ga", 0.5, 0.5, 0.2103], ["Ga", 0.6667, 0.8333, 0.2103], ["Ga", 0.5, 0.0, 0.2103], ["Ga", 0.6667, 0.3333, 0.2103], ["Ga", 0.8333, 0.6667, 0.2103], ["Ga", 0.8333, 0.1667, 0.2103], ["N", 0.1667, 0.6667, 0.2232], ["N", 0.3333, 1.0, 0.2232], ["N", 0.1667, 0.1667, 0.2232], ["N", 0.3333, 0.5, 0.2232], ["N", 0.5, 0.8333, 0.2232], ["N", 0.5, 0.3333, 0.2232], ["N", 0.6667, 0.6667, 0.2232], ["N", 0.8333, 1.0, 0.2232], ["N", 0.6667, 0.1667, 0.2232], ["N", 0.8333, 0.5, 0.2232], ["N", 0.0, 0.8333, 0.2232], ["N", 1.0, 0.3333, 0.2232], ["H", 0.3333, 1.0, 0.2439], ["H", 0.1667, 0.1667, 0.2439], ["H", 0.3333, 0.5, 0.2439], ["H", 0.5, 0.8333, 0.2439], ["H", 0.6667, 0.6667, 0.2439], ["H", 0.6667, 0.1667, 0.2439], ["H", 0.8333, 0.5, 0.2439], ["H", 0.0, 0.8333, 0.2439], ["H", 1.0, 0.3333, 0.2439], ["O", 0.1826, 0.785, 0.9623], ["O", 0.0194, 0.0756, 0.7393], ["B", 0.3335, 0.0503, 0.7261], ["B", 0.3808, 0.3693, 0.7286], ["O", 0.682, 0.4549, 0.7839], ["B", 0.6495, 0.9883, 0.6563], ["B", 0.0826, 0.669, 0.7917], ["O", 0.4722, 0.4468, 0.7484], ["O", 0.5647, 0.4104, 0.9247], ["Ge", 0.4337, 0.8236, 0.625], ["Ge", 0.8925, 0.8396, 0.6238], ["B", 0.8306, 0.1657, 0.7888], ["O", 0.8347, 0.0196, 0.9308], ["B", 0.0111, 0.6528, 0.6794], ["O", 0.9646, 0.8236, 0.8687], ["Ge", 0.2284, 0.1023, 0.6366], ["B", 0.6838, 0.6914, 0.8997], ["O", 0.2109, 0.0516, 0.7289], ["O", 0.6583, 0.8745, 0.9631], ["O", 0.782, 0.5826, 0.7361], ["O", 0.6449, 0.987, 0.8457], ["O", 0.3767, 0.9947, 0.7458], ["O", 0.6389, 0.0539, 0.8914], ["O", 0.1728, 0.7873, 0.6048], ["O", 0.7464, 0.518, 0.6484], ["O", 0.0797, 0.9439, 0.929], ["B", 0.867, 0.1536, 0.9374], ["Ge", 0.2198, 0.6033, 0.6665], ["O", 0.1799, 0.7723, 0.7759], ["O", 0.4109, 0.504, 0.8211], ["B", 0.0285, 0.7689, 0.8826], ["B", 0.6041, 0.4288, 0.9509], ["O", 0.8863, 0.4951, 0.8359], ["O", 0.7705, 0.7781, 0.6493], ["O", 0.0473, 0.987, 0.6323], ["O", 0.4038, 0.6855, 0.6039], ["O", 0.1338, 0.7467, 0.8742], ["B", 0.3287, 0.1851, 0.797], ["B", 0.1892, 0.5296, 0.8026], ["O", 0.8842, 0.9004, 0.9654], ["O", 0.9788, 0.6999, 0.9086], ["O", 0.337, 0.7718, 0.6558], ["O", 0.5981, 0.8766, 0.6395], ["O", 0.1784, 0.42, 0.5997], ["O", 0.1004, 0.6096, 0.6886], ["O", 0.4578, 0.2507, 0.7849], ["B", 0.4846, 0.4755, 0.9189], ["O", 0.758, 0.2296, 0.8596], ["O", 0.8272, 0.3939, 0.9235], ["O", 0.4547, 0.9529, 0.7952], ["O", 0.8771, 0.6604, 0.9623], ["O", 0.8017, 0.1394, 0.6029], ["B", 0.5614, 0.9137, 0.9502], ["O", 0.8128, 0.6624, 0.836], ["O", 0.5673, 0.0304, 0.6696], ["O", 0.3507, 0.4242, 0.9268], ["O", 0.1869, 0.3148, 0.9628], ["B", 0.2954, 0.3908, 0.8096], ["Ge", 0.109, 0.6407, 0.9031], ["O", 0.5478, 0.596, 0.9046], ["O", 0.2778, 0.2593, 0.8096], ["O", 0.3019, 0.1712, 0.6058], ["O", 0.9823, 0.6873, 0.8043], ["O", 0.6902, 0.102, 0.7832], ["O", 0.4186, 0.1044, 0.7043], ["O", 0.6897, 0.6255, 0.6968], ["Ge", 0.9282, 0.7879, 0.9378], ["O", 0.2481, 0.0427, 0.7947], ["O", 0.499, 0.8162, 0.8781], ["O", 0.187, 0.0413, 0.9717], ["O", 0.0167, 0.6963, 0.6529], ["Ge", 0.0298, 0.6454, 0.6201], ["B", 0.5535, 0.848, 0.8524], ["B", 0.9125, 0.043, 0.7568], ["Ge", 0.788, 0.3176, 0.8289], ["O", 0.5142, 0.9851, 0.9637], ["O", 0.3356, 0.685, 0.9653], ["B", 0.114, 0.4121, 0.6229], ["O", 0.883, 0.2669, 0.8083], ["Ge", 0.6711, 0.6088, 0.6618], ["O", 0.624, 0.3398, 0.6033], ["O", 0.5851, 0.8535, 0.7787], ["O", 0.8379, 0.8943, 0.5949], ["O", 0.5586, 0.4948, 0.967], ["B", 0.8933, 0.6121, 0.8247], ["O", 0.19, 0.4073, 0.799], ["O", 0.2426, 0.1822, 0.9321], ["O", 0.6916, 0.3771, 0.9621], ["O", 0.2464, 0.6982, 0.9242], ["O", 0.0387, 0.2907, 0.637], ["O", 0.9282, 0.2491, 0.9171], ["O", 0.5238, 0.2577, 0.6571], ["B", 0.2527, 0.7236, 0.9522], ["O", 0.495, 0.5237, 0.6522], ["O", 0.5355, 0.874, 0.9241], ["B", 0.7991, 0.6237, 0.7097], ["Ge", 0.3123, 0.9439, 0.7786], ["O", 0.4237, 0.3828, 0.7023], ["B", 0.4121, 0.6292, 0.8243], ["O", 0.8006, 0.3122, 0.6468], ["B", 0.7925, 0.9281, 0.9517], ["O", 0.0291, 0.4655, 0.8956], ["O", 0.8963, 0.6971, 0.6065], ["B", 0.6818, 0.8217, 0.7691], ["O", 0.9222, 0.1387, 0.7755], ["B", 0.17, 0.0555, 0.9446], ["B", 0.5559, 0.9158, 0.8981], ["O", 0.9456, 0.4597, 0.9649], ["B", 0.2597, 0.3079, 0.9414], ["O", 0.2434, 0.2382, 0.6576], ["B", 0.8298, 0.7364, 0.8588], ["O", 0.9224, 0.6599, 0.6973], ["O", 0.775, 0.7576, 0.9206], ["O", 0.2638, 0.4873, 0.6804], ["O", 0.4638, 0.9725, 0.6068], ["O", 0.0825, 0.5451, 0.7934], ["B", 0.9266, 0.3681, 0.9123], ["O", 0.2968, 0.6379, 0.8167], ["O", 0.6236, 0.2799, 0.8174], ["Ge", 0.3549, 0.3996, 0.6719], ["O", 0.8001, 0.9105, 0.7551], ["Ge", 0.6461, 0.5447, 0.7587], ["Ge", 0.8581, 0.2007, 0.6352], ["Ge", 0.6717, 0.3474, 0.6365], ["B", 0.6808, 0.0908, 0.8651], ["B", 0.578, 0.9701, 0.7852], ["O", 0.2886, 0.0027, 0.6536], ["O", 0.7177, 0.7212, 0.8728], ["O", 0.8373, 0.18, 0.9624], ["B", 0.5887, 0.3301, 0.7954], ["O", 0.9487, 0.4882, 0.6022], ["O", 0.7931, 0.0662, 0.6589], ["O", 0.5244, 0.7448, 0.8344], ["O", 0.1351, 0.5379, 0.635], ["Ge", 0.4489, 0.0896, 0.6708], ["B", 0.159, 0.1379, 0.7348], ["O", 0.6514, 0.6878, 0.7738], ["O", 0.2446, 0.2795, 0.7361], ["B", 0.8283, 0.4139, 0.9506]]}, "definitions": "The barrier for holes is the channel's valence edge less the insulator's, and that for electrons is the insulator's conduction edge less the channel's. By our own rule, the glass's valence edge passes over one filled level for every 20 anions, which in oxides usually puts it 0.2 to 0.7 eV under the highest, and with nitrogen can put it further. Its conduction edge passes over up to as many empty levels that are spread over fewer than ten atoms.", "run_times": ["r²SCAN and HSE06 on the channel's crystal (4 atoms): 11 s on 16 vCPUs (Intel Xeon).", "melt, quench and vibrations of the glass with PET-MAD, 6 runs (122 atoms): 2,634 to 3,146 s each on 4 vCPUs (AMD EPYC).", "r²SCAN relaxation of the glass in the DFT code, 6 runs (122 atoms): 515 to 934 s each on 16 vCPUs (AMD EPYC, Intel Xeon).", "levels of the glass in the DFT code, once with HSE06 and twice with dielectric-dependent PBE0, 6 runs (122 atoms): 294 to 739 s each on 16 vCPUs (AMD EPYC, Intel Xeon).", "melt and quench of the insulator on the channel with PET-MAD, 10 runs (307 atoms): 1,270 to 3,228 s each on 16 vCPUs (AMD EPYC).", "r²SCAN relaxation of the stack in the DFT code, 10 runs (397 atoms): 506 to 1,417 s each on 16 vCPUs (Intel Xeon)."]}